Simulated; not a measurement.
{"formula": "Cr4GaAlC2", "space_group": "P-6m2", "property": "relaxed structure and formation energy", "method": {"name": "r²SCAN", "program": "dft", "known_error": "On magnetic metals in our tests, it missed measured formation enthalpies by 0.08 eV per atom and volumes by 2% on average. Its competing phases and elements may have used any of our builds. Put on one zero, their energies agreed within 0.13 meV per atom in nine of ten, but about one magnetic run in fifty ended in another state."}, "notes": ["A learned potential took the relaxation's first steps, and DFT finished it. No distortion of lower symmetry was looked for, except any that an order of spins or orbitals brings, so the crystal may be unstable against one.", "The hull is built from a list of measured and predicted phases of these elements, in the same method. Most of those were relaxed by a learned potential and then loosely by DFT, which in a few left the potential's cell as it was.", "In our tests the cohesive energies of 22 transition metals missed by 0.4 eV per atom on average, and a compound carries its elements' errors in proportion.", "The states at the Fermi level are averaged over about 0.1 eV.", "A label such as Cr1 counts that element's sites, in the structure's order.", "Our list of phases has no other structure of this formula, so none was compared.", "The relaxed crystal is itself among the listed phases, one from the Materials Project.", "r²SCAN puts the magnetic metals Cr, Fe and Co too low in energy beside many of their compounds, so one that has been made can seem unstable, most of all where that element is among its competing phases. In our tests, the formation energies of CoSb, Co₂P, Zr₂Co, HfCo₂, FeGe, FeSi and Cr₃Si lay about 0.1 to 0.2 eV per atom above measured ones, but those of Pt's alloys with Cr or Fe (CrPt₃, FePt, FePt₃ and Fe₃Pt) lay about as far below.", "r²SCAN can give a metal moments that are too large, or that the real one lacks, and can choose the wrong order."], "caution": "Some of these results are doubtful; see the notes after them.", "structure": {"cell": {"a": 2.867, "c": 12.709}, "sites": [["Cr", "2g", 0, 0, 0.3348], ["Cr", "2h", "1/3", "2/3", 0.1628], ["Ga", "1a", 0, 0, 0], ["Al", "1d", "1/3", "2/3", 0.5], ["C", "2i", "2/3", "1/3", 0.2488]], "relaxed_in": "r²SCAN", "before_relaxation": {"source": "a calculated one from the Materials Project", "space_group": "P-6m2", "cell": {"a": 2.855, "c": 12.614}, "sites": [["Cr", "2g", 0, 0, 0.3342], ["Cr", "2h", "1/3", "2/3", 0.1647], ["Ga", "1a", 0, 0, 0], ["Al", "1d", "1/3", "2/3", 0.5], ["C", "2i", "2/3", "1/3", 0.2496]]}}, "values": {"formation_energy_eV_per_atom": -0.113, "energy_above_hull_meV_per_atom": 1, "cohesive_energy_eV_per_atom": 4.56, "band_gap_eV": 0.0, "states_at_fermi_level_per_eV_per_atom": 0.46, "unenhanced_sommerfeld_coefficient_mJ_per_K2_per_mol_of_atoms": 1.09, "density_g_per_cm3": 6.04, "volume_Å3_per_atom": 11.3, "magnetic_order": "antiferromagnetic", "kind_of_order_is_decided_in_this_method": true, "net_moment_μB_per_formula_unit": 0.0, "dimensions_of_bonding": 3, "is_polar": false, "nearest_neighbours_Å": {"Cr–C": 1.98, "Cr–Ga": 2.65, "Cr–Al": 2.67}, "neighbours": {"Cr1": "3 C at 1.98 Å, 3 Al at 2.67 Å and 9 Cr (3 at 2.74 and 6 at 2.87 Å)", "Cr2": "3 C at 1.98 Å, 3 Ga at 2.65 Å and 9 Cr (3 at 2.74 and 6 at 2.87 Å)", "Ga": "6 Cr at 2.65 Å and 6 Ga at 2.87 Å [anticuboctahedron]", "Al": "6 Cr at 2.67 Å and 6 Al at 2.87 Å [anticuboctahedron]", "C": "6 Cr at 1.98 Å [CCr₆ octahedron]"}, "lowest_mixture_of_other_formulas": [{"formula": "Cr2GaC", "space_group": "P6_3/mmc", "share_of_atoms": 0.5, "formation_energy_eV_per_atom": -0.105, "structure_is_from": "the Materials Project"}, {"formula": "Cr4Al", "space_group": "I4/m", "share_of_atoms": 0.208, "formation_energy_eV_per_atom": -0.113, "structure_is_from": "Alexandria"}, {"formula": "CrAl", "space_group": "Pm-3m", "share_of_atoms": 0.167, "formation_energy_eV_per_atom": -0.232, "structure_is_by_analogy": true}, {"formula": "C", "share_of_atoms": 0.125}], "energy_above_that_mixture_meV_per_atom": 1}, "notes_on_the_results": {"notes": ["Through its 3 C, each Cr shares edges with 3 Cr, and corners with 9 Cr (Cr–C–Cr 93 to 180°). That count leaves out Ga and Al.", "The formation energy is relative to antiferromagnetic bcc Cr, α-Ga, fcc Al and graphite.", "In its magnetic order, a distortion strains the crystal by up to 0.4% and shifts atoms by up to 0.04 Å, which is averaged out in the structure that is given."]}, "run_times": {"relaxation_and_ground_state": ["r²SCAN single point, 2 runs (8 atoms, spin-polarised): 26 s (128 k-points) and 86 s (1,156 k-points) on 4 vCPUs.", "r²SCAN relaxation (8 atoms, 507 k-points, spin-polarised, 7 steps): 73 s on 4 vCPUs (Intel Xeon Platinum 8488C).", "r²SCAN single point, 14 runs (8 atoms): from 10 s (784 k-points, light settings) to 36 s (784 k-points, spin-polarised, light settings) on 4 vCPUs (AMD EPYC), summing to 4.3 min.", "r²SCAN single point, 15 runs (16 atoms, spin-polarised): from 11 s to 32 s (both of those: 392 k-points, light settings) on 16 vCPUs (AMD EPYC), summing to 4.3 min.", "r²SCAN relaxation, 4 runs (spin-polarised, 6 steps): from 13 s (8 atoms, 507 k-points) to 28 s (16 atoms, 216 k-points) on 16 vCPUs (AMD EPYC), summing to 77 s.", "r²SCAN single point with band energies (16 atoms, 504 k-points, bands at 233 k-points, spin-polarised): 50 s on 16 vCPUs (AMD EPYC).", "Together these used 2.2 vCPU-hours."]}}